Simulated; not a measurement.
{"film": "amorphous In–Ga–Zn oxide (In:Ga:Zn = 1:3:6)", "defect": "one added H", "series": "Added H atoms in amorphous In–Ga–Zn oxide (In:Ga:Zn = 1:3:6), from site to site", "method": "Plane-wave PAW DFT in our DFT code, at the one k-point (¼, ¼, ¼) and at the film's own fixed lattice. r²SCAN found the structures, with the middle of a smooth cutoff at 330 eV in the searches and then at 540 eV. HSE06, DD-PBE0 and HISS are single points at those structures, at 510 eV. DD-PBE0 has 1/ε∞ = 0.288 of exact exchange, by the film's calculated ε∞, and HISS is a double range-separated hybrid. An even number of electrons was relaxed without spin, and then tested for a lower magnetic state in r²SCAN, but in the hybrids only at saddles with a narrow gap. \"HSE06, relaxed\" is no single point, but has each structure converged again in HSE06. At each charge DFT relaxed starting structures about the site, and for a full shell that stayed there a learned potential proposed more. The lowest form at the site was taken, which needn't be the lowest in the cell. Where hops were searched, it then settled, step by step, into any lower minimum that it reaches with its electrons kept, either over less than 0.2 eV or, if that minimum is no hop away, by a way no higher than its lowest hop. Values are for the settled form unless they say otherwise. H was searched throughout one sphere, of radius 3.5 Å about an O, so its forms lie at different places. At +1 it's a hydroxyl. At −1 it was searched as H⁻ on metal, and separately as a hydroxyl beside two electrons that metals trap within 4.2 Å of the H, and a level takes the lower of those in each method unless it says otherwise. That second search mostly began by drawing two metals together as the O between them made way. It had no learned potential, hops or settling, so how fast its form arises is unknown, and charge 0 wasn't started from it. A hop moves an O or H by over 1.5 Å to another site, or changes what an H is bonded to. It keeps any trapped electrons at every minimum and saddle on its way, and in r²SCAN has a barrier back of at least 0.15 eV. Its barrier is r²SCAN's highest saddle over the start, with no zero-point energy or correction for images. Where it has several, those within 0.1 eV of that one were tested too, and some lower ones, as where its prefactor is large. Its rate adds the waiting time over any of them that lengthens the wait by a quarter or more in some method. An untested one may still be the slowest. A rate is along that one way, and counts no time in any minimum but the start. A hop's end may fall further. A single hop may be undone, so these aren't the activation energies of diffusion. Climbing-image nudged elastic bands (NEBs) ran towards the likeliest neighbouring minima. A saddle was sought at each hump, and any that converged was relaxed down both sides, until saddles, or NEBs with no hump, joined the two ends, or a few rounds had run. The lowest hops found are given, with each sort of end in turn. Rates are from harmonic transition-state theory with quantum modes and no thermal expansion, times Skodje and Truhlar's tunnelling factor for a parabolic barrier. A prefactor is one saddle's rate divided by exp(−barrier/kT), so it includes the zero-point energy, which the barrier leaves out. Every method's rate has r²SCAN's prefactor, in which any other mode within 15 cm⁻¹ of zero counts as 15. The modes are the whole cell's, at the lower cutoff. Structures and charges are r²SCAN's. In, Ga and Zn count as bonded to O within 2.65, 2.35 and 2.5 Å, and to H within 2.45, 2.2 and 2.25. A bond to O is broken or made if it passes that by 0.15 Å on both sides. Coordinates are in Å from the O, the vacant site, the H or the middle of two H.", "film's_making": "The film is modelled by 8 cubic, periodic and stoichiometric cells of 154 atoms, with no surface and no hydrogen of their own. A learned potential cooled each from a melt, at 10 K/ps from 1,900 to 700 K, at no pressure. r²SCAN relaxed the cells to zero pressure, though a cube keeps a shear stress of about 1 GPa, and aged them: it put a vacancy (neutral, and +2) or a proton at each O, or a hydride beside each metal atom, relaxed, undid that and relaxed again, and kept any form that was over 0.04 eV lower with no O–O or metal–metal bond. A wider search can still find lower ones. A sputtered or ALD film isn't made so, and its structure may differ.", "known_errors": "At 34 sites r²SCAN's search was repeated with twice the effort and another seed. Of their 50 lowest barriers, 37 stayed within 0.05 eV. The rest moved by a median of 24%, and three several-fold, mostly as the defect began in another form. At the full cutoff and with opposite finite differences, 12 hops' r²SCAN prefactors moved by 0.08 of a decade (root mean square; 20%), but the harmonic approximation itself wasn't tested. Converged again in cells eight times as large, in r²SCAN at the lower cutoff, 61 barriers moved by 0.10 eV (root mean square; 12% of their mean), and most where the defect rearranges the film widely. Nine more had saddles whose filled level lay over r²SCAN's conduction edge or within 0.3 eV of it, and at least four of those ionised. Even with their electrons kept at the defect, the nine fell by 25% on average (17% in HSE06 at those structures), and two by over 75%. At the same structures, 31 r²SCAN barriers differed in VASP by 0.05 eV (root mean square; 6%). Against the RPA at the same structures, 36 barriers of defects with H were on average 12% lower in r²SCAN, and 7 to 8% in HSE06 and DD-PBE0, while HISS's scattered by 12%. For 24 of bare vacancies, the root mean square difference was 5% in HSE06 and DD-PBE0, 10% in r²SCAN and 14% in HISS. ", "lab_check": "We found no measurement of single hops in a film, or of H⁻'s, so only H⁺'s long-range diffusion was tested. For H⁺ in crystalline In₂O₃, HSE06's diffusivity at 450 °C was 6 times the measured one, within our bar of 30 times, but its activation energy was 44% (0.21 eV) too high, which misses our bar of 25%. In amorphous InGaZnO₄, HSE06's diffusivity (a geometric mean of eight cells) was off from four measured ones by a factor of 12 (from the logarithms' root mean square), within the bar of 30, being about 12 times too low at 100 °C and 19 times too high at 400. Its activation energy was 54% (0.44 eV) over the slope through those four, which misses the bar of 25%, and the other methods' were 46 to 68% over. The search was widened after the first comparison, in which HSE06 had a factor of 14 and 61%. The four are from one study, by way of a later paper's figure, of films rich in H whose ratio we took to be 1:1:1, and don't lie on one line: deuterium's slope up to 200 °C is 0.89 eV, and H's from 300 °C is 1.29. In crystalline ZnO, where we set no bar as measured slopes disagree, HSE06's diffusivity at 300 °C was about 85 times two measured ones, which traps may lower. Models of films' anneals and transistors' drift that were built on like calculations have missed their tests against measurements.", "cell": {"atoms": "In7 Ga21 Zn42 O84", "side_Å": 12.47, "film's_density_g/cm³": 5.44}, "site": "cell 4, site 91, an O that was chosen at random, apart from its cell's others", "charges": [{"charge": "+1", "start": {"hydrogen_is": "a hydroxyl", "hydrogen": [{"nearest_O_Å": 0.994, "next_O_Å": 1.74, "between_those_O_Å": 2.73, "nearest_O's_metals": "Ga at 1.91 Å (5 O), In at 2.23 Å (6 O), Zn at 2.24 Å (6 O)", "Bader_charge_e": 0.61}]}, "search": "16 relaxations at neighbouring places, 28 NEBs and 33 saddles", "hops": [{"hop": "the proton moves to another O", "saddles_on_the_way": 2, "H_moves_Å": [1.64], "film's_change": {"furthest_move": "Zn by 0.61 Å", "move_over_0.5_Å": "2 Zn", "bonds_broken": "2 Zn–O", "bonds_made": "2 Zn–O"}, "saddle": {"its_unstable_mode_moves_most": "H", "hydrogen": [{"nearest_O_Å": 1.24, "next_O_Å": 1.25, "between_those_O_Å": 2.48, "nearest_O's_metals": "Ga at 1.90 Å (4 O), In at 2.18 Å (5 O), Zn at 2.19 Å (5 O)", "Bader_charge_e": 0.62}], "atoms_within_3.5_Å_of_the_moving_H_xyz": "H 0.00 0.00 0.00; O -0.59 -0.84 0.70; O 0.52 0.74 -0.87; Zn -2.14 -0.70 -0.85; Ga 1.86 1.63 0.12; Ga 0.74 -0.42 -2.38; O 1.96 0.51 1.55; O -2.35 1.27 -0.35; Zn -0.99 2.07 -1.49; Ga -1.94 -0.33 1.94; In 0.80 -2.47 1.11; O -1.08 -0.67 -2.53; O 0.36 2.67 1.21; O 1.07 -2.12 -1.81; Zn 0.77 1.41 2.79; Zn -1.65 2.67 1.20; O -1.70 1.29 2.68; O 2.74 -2.09 0.41", "imaginary_wavenumber_cm⁻¹": 1010}, "end": {"hydrogen_is": "a hydroxyl", "hydrogen": [{"nearest_O_Å": 0.999, "next_O_Å": 1.81, "between_those_O_Å": 2.8, "nearest_O's_metals": "Ga at 1.93 Å (5 O), Ga at 1.96 Å (4 O), Zn at 2.20 Å (4 O)", "Bader_charge_e": 0.62}]}, "end_over_the_start_eV": {"r²SCAN": 0.43, "HSE06": 0.47, "DD-PBE0": 0.49, "HISS": 0.55, "HSE06, relaxed": 0.47}, "barrier_eV": {"r²SCAN": 0.63, "HSE06": 0.72, "DD-PBE0": 0.76, "HISS": 0.87, "HSE06, relaxed": 0.72}, "barrier's_range_across_methods": {"eV": 0.24, "percent_of_their_mean": 32}, "zero-point_change_eV": -0.15, "rates": {"100 °C": {"prefactor_THz": 1200.0, "log10_of_the_rate_per_second": {"r²SCAN": 6.6, "HSE06": 5.4, "DD-PBE0": 4.8, "HISS": 3.3, "HSE06, relaxed": 5.4}, "range_in_decades": 3.2, "H's_rate_over_D's": 3.6}, "250 °C": {"prefactor_THz": 340.0, "log10_of_the_rate_per_second": {"r²SCAN": 8.5, "HSE06": 7.6, "DD-PBE0": 7.2, "HISS": 6.2, "HSE06, relaxed": 7.6}, "range_in_decades": 2.3, "H's_rate_over_D's": 2.6}, "400 °C": {"prefactor_THz": 180.0, "log10_of_the_rate_per_second": {"r²SCAN": 9.5, "HSE06": 8.9, "DD-PBE0": 8.6, "HISS": 7.7, "HSE06, relaxed": 8.9}, "range_in_decades": 1.8, "H's_rate_over_D's": 2.1}}}, {"hop": "the proton moves to another O", "saddles_on_the_way": 1, "H_moves_Å": [1.9], "film's_change": {"furthest_move": "Zn by 0.68 Å", "move_over_0.5_Å": "2 Zn", "bonds_broken": "3 Zn–O", "bonds_made": "2 Zn–O"}, "saddle": {"its_unstable_mode_moves_most": "H", "hydrogen": [{"nearest_O_Å": 1.208, "next_O_Å": 1.23, "between_those_O_Å": 2.39, "nearest_O's_metals": "Ga at 1.97 Å (5 O), In at 2.14 Å (5 O), In at 2.46 Å (6 O)", "Bader_charge_e": 0.6}], "atoms_within_3.5_Å_of_the_moving_H_xyz": "H 0.00 0.00 0.00; O 0.43 -1.08 -0.32; O -0.06 1.06 0.62; In 2.05 0.51 0.64; In -1.35 -1.89 0.54; Ga -0.12 2.37 -0.72; O 1.78 1.73 -1.07; O -2.71 -0.36 0.19; Ga 0.77 -1.95 -2.06; O -1.25 1.82 -2.02; Zn -1.23 1.96 1.97; O 1.76 -0.53 2.43; O -0.95 -1.42 -2.64; Ga -1.22 0.33 -3.12", "imaginary_wavenumber_cm⁻¹": 924}, "end": {"hydrogen_is": "a hydroxyl", "hydrogen": [{"nearest_O_Å": 0.974, "next_O_Å": 2.09, "between_those_O_Å": 2.67, "nearest_O's_metals": "Ga at 2.02 Å (5 O), In at 2.21 Å (5 O), In at 2.46 Å (6 O)", "Bader_charge_e": 0.58}]}, "end_over_the_start_eV": {"r²SCAN": 0.51, "HSE06": 0.51, "DD-PBE0": 0.51, "HISS": 0.51, "HSE06, relaxed": 0.5}, "barrier_eV": {"r²SCAN": 0.71, "HSE06": 0.69, "DD-PBE0": 0.7, "HISS": 0.73, "HSE06, relaxed": 0.68}, "barrier's_range_across_methods": {"eV": 0.04, "percent_of_their_mean": 6}, "zero-point_change_eV": -0.12, "rates": {"100 °C": {"prefactor_THz": 280.0, "log10_of_the_rate_per_second": {"r²SCAN": 4.8, "HSE06": 5.2, "DD-PBE0": 4.9, "HISS": 4.6, "HSE06, relaxed": 5.2}, "range_in_decades": 0.6, "H's_rate_over_D's": 4.0}, "250 °C": {"prefactor_THz": 93.0, "log10_of_the_rate_per_second": {"r²SCAN": 7.1, "HSE06": 7.4, "DD-PBE0": 7.2, "HISS": 6.9, "HSE06, relaxed": 7.4}, "range_in_decades": 0.4, "H's_rate_over_D's": 2.7}, "400 °C": {"prefactor_THz": 53.0, "log10_of_the_rate_per_second": {"r²SCAN": 8.4, "HSE06": 8.6, "DD-PBE0": 8.5, "HISS": 8.3, "HSE06, relaxed": 8.6}, "range_in_decades": 0.3, "H's_rate_over_D's": 2.2}}}, {"hop": "the proton moves to another O", "saddles_on_the_way": 4, "at_the_highest": "a rearrangement on the way", "H_moves_Å": [3.61], "film's_change": {"furthest_move": "Ga by 1.12 Å", "move_over_0.5_Å": "1 Ga, 1 O, 3 Zn and 1 In", "bonds_broken": "1 In–O, 1 Ga–O and 3 Zn–O", "bonds_made": "2 In–O, 1 Ga–O and 2 Zn–O"}, "saddle": {"its_unstable_mode_moves_most": "H", "hydrogen": [{"nearest_O_Å": 0.969, "next_O_Å": 2.04, "between_those_O_Å": 2.81, "nearest_O's_metals": "Zn at 1.91 Å (4 O), Zn at 1.95 Å (5 O)", "Bader_charge_e": 0.6}], "atoms_within_3.5_Å_of_the_moving_H_xyz": "H 0.00 0.00 0.00; O 0.12 -0.26 0.92; O 0.77 1.47 -1.19; Ga 2.24 0.80 -0.40; Zn -2.05 -1.24 -0.45; Zn -1.12 0.62 2.08; O -0.56 -1.85 -1.50; Zn 1.07 -1.95 1.21; O 2.47 -1.01 -0.58; O -2.15 0.26 -1.86; Ga -0.69 -0.75 -2.96; O -2.69 1.29 1.14; O 2.59 1.63 1.29; O -2.01 -2.45 1.08; Ga 0.26 3.27 -1.13; In 1.32 -2.72 -1.73", "imaginary_wavenumber_cm⁻¹": 104}, "end": {"hydrogen_is": "a hydroxyl", "hydrogen": [{"nearest_O_Å": 0.985, "next_O_Å": 1.81, "between_those_O_Å": 2.78, "nearest_O's_metals": "Zn at 1.94 Å (4 O), Zn at 2.03 Å (5 O), Zn at 2.14 Å (5 O)", "Bader_charge_e": 0.61}]}, "end_over_the_start_eV": {"r²SCAN": 0.53, "HSE06": 0.62, "DD-PBE0": 0.66, "HISS": 0.76, "HSE06, relaxed": 0.62}, "barrier_eV": {"r²SCAN": 0.77, "HSE06": 0.82, "DD-PBE0": 0.85, "HISS": 0.92, "HSE06, relaxed": 0.82}, "barrier's_range_across_methods": {"eV": 0.16, "percent_of_their_mean": 19}, "zero-point_change_eV": -0.04, "other_saddles_that_slow_it": [{"over_r²SCAN's_highest_eV": {"r²SCAN": -0.02, "HSE06": -0.05, "DD-PBE0": -0.04, "HISS": -0.01}, "imaginary_wavenumber_cm⁻¹": 48, "zero-point_change_eV": -0.05, "prefactor_THz": {"100 °C": 28.0, "250 °C": 22.0, "400 °C": 20.0}}], "rates": {"100 °C": {"prefactor_THz": 28.0, "log10_of_the_rate_per_second": {"r²SCAN": 2.9, "HSE06": 2.2, "DD-PBE0": 1.9, "HISS": 0.8, "HSE06, relaxed": 2.3}, "range_in_decades": 2.1, "H's_rate_over_D's": 1.0}, "250 °C": {"prefactor_THz": 26.0, "log10_of_the_rate_per_second": {"r²SCAN": 5.8, "HSE06": 5.3, "DD-PBE0": 5.1, "HISS": 4.3, "HSE06, relaxed": 5.4}, "range_in_decades": 1.5, "H's_rate_over_D's": 1.0}, "400 °C": {"prefactor_THz": 26.0, "log10_of_the_rate_per_second": {"r²SCAN": 7.4, "HSE06": 7.0, "DD-PBE0": 6.8, "HISS": 6.2, "HSE06, relaxed": 7.1}, "range_in_decades": 1.2, "H's_rate_over_D's": 1.0}}, "notes": ["Its rates, and H's over D's (in r²SCAN), count the other saddle given too, while the barrier and the prefactor beside them are those of r²SCAN's highest alone. A height over it is from single points at both saddles, as the search left them, with spin tested only at a narrow gap. Relaxed HSE06 takes HSE06's."]}]}, {"charge": "−1", "start": {"hydrogen_is": "H on metal", "hydrogen": [{"nearest_O_Å": 2.43, "its_metals": "Zn at 1.71 Å (3 O), In at 1.84 Å (5 O)", "Bader_charge_e": -0.43}]}, "search": "22 relaxations at neighbouring places, 19 NEBs and 17 saddles", "ionising": "It can give electrons to the conduction band, as it becomes a hydroxyl. In r²SCAN the lowest such way found has its top 0.83 eV over the start. That is only an upper bound, and has no rate, since the band lies well over its true edge at this k-point.", "hops": [{"hop": "H moves among the metals", "saddles_on_the_way": 2, "H_moves_Å": [4.66], "film's_change": {"furthest_move": "O by 1.05 Å", "move_over_0.5_Å": "3 O", "bonds_broken": "1 Zn–O", "bonds_made": "1 Ga–O and 1 Zn–O"}, "saddle": {"its_unstable_mode_moves_most": "H", "hydrogen": [{"nearest_O_Å": 2.245, "its_metals": "In at 1.84 Å (5 O), In at 2.40 Å (5 O)", "Bader_charge_e": -0.45}], "atoms_within_3.5_Å_of_the_moving_H_xyz": "H 0.00 0.00 0.00; In -1.27 -1.20 0.55; O 0.55 2.17 -0.15; In 2.26 0.75 -0.28; Zn -1.45 1.83 0.58; Zn 0.65 -0.73 -2.22; O -1.08 -1.47 -1.82; O -0.95 -0.52 2.48; O 2.24 -1.10 -1.22; O -2.75 0.41 -0.14; Zn 0.47 0.87 2.61; O 2.26 0.64 1.75; O -0.20 -2.98 0.25; O -0.26 1.04 -2.81; O -0.61 2.44 2.33; In -2.30 0.87 -2.40", "imaginary_wavenumber_cm⁻¹": 120}, "end": {"hydrogen_is": "H on metal", "hydrogen": [{"nearest_O_Å": 2.413, "its_metals": "Zn at 1.60 Å (3 O), In at 2.00 Å (5 O)", "Bader_charge_e": -0.43}]}, "end_over_the_start_eV": {"r²SCAN": -0.11, "HSE06": 0.03, "DD-PBE0": 0.07, "HISS": 0.21, "HSE06, relaxed": 0.03}, "barrier_eV": {"r²SCAN": 0.72, "HSE06": 0.75, "DD-PBE0": 0.79, "HISS": 0.92}, "barrier's_range_across_methods": {"eV": 0.2, "percent_of_their_mean": 26}, "zero-point_change_eV": -0.07, "other_saddles_that_slow_it": [{"over_r²SCAN's_highest_eV": {"r²SCAN": -0.01, "HSE06": 0.1, "DD-PBE0": 0.12, "HISS": 0.2}, "imaginary_wavenumber_cm⁻¹": 65, "zero-point_change_eV": -0.1, "prefactor_THz": {"100 °C": 130.0, "250 °C": 82.0, "400 °C": 66.0}}], "rates": {"100 °C": {"prefactor_THz": 91.0, "log10_of_the_rate_per_second": {"r²SCAN": 4.1, "HSE06": 2.6, "DD-PBE0": 1.8, "HISS": -1.0}, "range_in_decades": 5.2, "H's_rate_over_D's": 1.3}, "250 °C": {"prefactor_THz": 65.0, "log10_of_the_rate_per_second": {"r²SCAN": 6.7, "HSE06": 5.7, "DD-PBE0": 5.1, "HISS": 3.1}, "range_in_decades": 3.6, "H's_rate_over_D's": 1.2}, "400 °C": {"prefactor_THz": 56.0, "log10_of_the_rate_per_second": {"r²SCAN": 8.2, "HSE06": 7.4, "DD-PBE0": 6.9, "HISS": 5.4}, "range_in_decades": 2.8, "H's_rate_over_D's": 1.1}}, "notes": ["At the saddle, a run in relaxed HSE06 failed.", "Its rates, and H's over D's (in r²SCAN), count the other saddle given too, while the barrier and the prefactor beside them are those of r²SCAN's highest alone. A height over it is from single points at both saddles, as the search left them, with spin tested only at a narrow gap."]}, {"hop": "H moves among the metals", "saddles_on_the_way": 1, "H_moves_Å": [2.59], "film's_change": {"furthest_move": "O by 1.26 Å", "move_over_0.5_Å": "4 O and 3 Zn", "bonds_broken": "1 In–O and 3 Zn–O", "bonds_made": "1 In–O and 3 Zn–O"}, "saddle": {"its_unstable_mode_moves_most": "Zn", "hydrogen": [{"nearest_O_Å": 2.323, "its_metals": "In at 1.91 Å (5 O), Zn at 2.07 Å (4 O), In at 2.16 Å (5 O)", "Bader_charge_e": -0.47}], "moving_O's_metals": "Ga at 1.83 Å (4 O), Zn at 1.92 Å (4 O), Zn at 1.99 Å (4 O)", "atoms_within_3.5_Å_of_the_moving_O_xyz": "O 0.00 0.00 0.00; Ga 0.90 0.95 -1.29; Zn 0.87 -1.68 0.33; Zn -1.06 -0.04 1.69; Zn -2.32 -0.76 -0.99; O -0.10 -1.69 2.22; O 0.13 0.38 -2.86; O 0.15 2.66 -1.14; O -2.60 -1.13 0.92; O -2.50 1.03 -1.72; O 2.68 -1.98 -0.17; O 0.82 -2.30 -2.32; O -0.20 -3.37 -0.06; O 2.75 1.04 -1.69; Zn -1.87 2.72 -0.89; Zn -1.60 -2.78 1.31", "imaginary_wavenumber_cm⁻¹": 54}, "end": {"hydrogen_is": "H on metal", "hydrogen": [{"nearest_O_Å": 2.362, "its_metals": "Zn at 1.63 Å (3 O), In at 1.94 Å (5 O), In at 2.38 Å (5 O)", "Bader_charge_e": -0.42}]}, "end_over_the_start_eV": {"r²SCAN": 0.48, "HSE06": 0.5, "DD-PBE0": 0.51, "HISS": 0.51, "HSE06, relaxed": 0.5}, "barrier_eV": {"r²SCAN": 0.79, "HSE06": 0.83, "DD-PBE0": 0.85, "HISS": 0.94, "HSE06, relaxed": 0.82}, "barrier's_range_across_methods": {"eV": 0.15, "percent_of_their_mean": 18}, "zero-point_change_eV": -0.04, "rates": {"100 °C": {"prefactor_THz": 16.0, "log10_of_the_rate_per_second": {"r²SCAN": 2.5, "HSE06": 2.0, "DD-PBE0": 1.7, "HISS": 0.5, "HSE06, relaxed": 2.2}, "range_in_decades": 2.1, "H's_rate_over_D's": 1.2}, "250 °C": {"prefactor_THz": 13.0, "log10_of_the_rate_per_second": {"r²SCAN": 5.5, "HSE06": 5.1, "DD-PBE0": 4.9, "HISS": 4.0, "HSE06, relaxed": 5.2}, "range_in_decades": 1.5, "H's_rate_over_D's": 1.1}, "400 °C": {"prefactor_THz": 11.0, "log10_of_the_rate_per_second": {"r²SCAN": 7.1, "HSE06": 6.9, "DD-PBE0": 6.7, "HISS": 6.0, "HSE06, relaxed": 6.9}, "range_in_decades": 1.1, "H's_rate_over_D's": 1.1}}}]}], "note_on_the_runs": "A run of rough relaxations has up to four, with the time of all and the steps of the longest.", "run_times": ["rough r²SCAN relaxations of a search, in our DFT code, 10 runs (155 atoms): 116 to 520 s each on 8 vCPUs (AMD EPYC, Intel Xeon).", "rough r²SCAN bands, with their saddles and descents, in our DFT code, 47 runs (155 atoms): 147 to 2,546 s each on 8 vCPUs (AMD EPYC, Intel Xeon).", "r²SCAN saddle search and single point, in our DFT code, 6 runs (155 atoms): 247 to 298 s each on 8 vCPUs (AMD EPYC).", "single points in HSE06, DD-PBE0, HISS, with the search for lower states, in our DFT code, 10 runs (155 atoms): 35 to 50 s each on one H200.", "HSE06 saddle search and single point, in our DFT code, 4 runs (155 atoms): 27 to 33 s each on one H200.", "r²SCAN relaxation and single point, in our DFT code, 5 runs (155 atoms): 208 to 243 s each on 8 vCPUs (AMD EPYC).", "HSE06 relaxation and single point, in our DFT code, 5 runs (155 atoms): 19 to 27 s each on one H200.", "the whole cell's rough r²SCAN force constants, by finite differences, in our DFT code, 7 runs (155 atoms): 146 to 191 s each on one H200.", "the whole cell's rough r²SCAN force constants, by finite differences, in our DFT code, 3 runs (155 atoms): 160 to 194 s each on one H100.", "single points in r²SCAN, HSE06, DD-PBE0, HISS, with the search for lower states, in our DFT code, 5 runs (155 atoms): 38 to 72 s each on one H100."]}